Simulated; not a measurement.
{"material": "amorphous SiO₂/largely crystalline HfO₂ with an oxide layer of 75% Al and 25% Eu", "family": "dipole layers between amorphous silica and largely crystalline hafnia", "design": {"dopant": "Eu", "codopant": "Al", "share": 75}, "added_cations_1e14_per_cm2": {"Al": 5.44, "Eu": 1.81}, "method": "Learned potentials made this structure. NEP89 quenched the two films, and PET-MAD relaxed them, and then, with every mass set to 25 u, melted the middle of the stack at 5000 K, held it at 3200 K for 4.5 ps, cooled it to 1400 K in 9 ps and then to 100 K, and relaxed it. r²SCAN in VASP at 420 eV (PAW, Γ point, dipole correction) then relaxed it for up to 12 steps, towards 0.12 eV/Å. Atoms tagged 0 stayed where the potentials put them, and those tagged 2 moved as one body. A threshold shift is the vacuum step of a blank, which is the same stack with a layer of HfO₂, less this stack's. The learned potential is poor for open 4f shells, so it melted Y in place of Eu, and only the DFT relaxation tells the two apart. There Eu is trivalent, with its 4f electrons held in the core, so their levels are left out of the gap. Our DFT code has no PAW file of Eu, Gd or Yb with 4f in the core, so VASP calculated these cells. The undoped ones are our DFT code's.", "check_against_measurements": "This method missed its check: for six elements, differences between mean shifts were 0.32 V off, where 0.25 was allowed and predicting no change gives 0.44. That supports a large change's direction, and not its size. The other quantities are unchecked. Measured with Al alone, in other stacks: +40 mV for each 10¹⁴/cm² (Suarez-Segovia et al., IEEE Electron Device Letters), and +0.12 V for 0.56 nm of its oxide (Zheng et al., IEEE Transactions on Electron Devices, 2022). No measured shift was compared for Eu.", "limits": "There is no silicon channel, gate metal or fixed charge, and the layer was put at the interface by hand. The potentials have no explicit long-range electrostatics. PET-MAD's energies favour large dipoles more than r²SCAN's do, so it probably exaggerates differences between layers. The slab's free faces can set its gap. The melt's height is fixed by an assumed volume for each oxide, which the added thickness mostly repeats.", "note": "This is one small glass. Its step scatters from glass to glass by 0.6 to 1.2 V, depending on the layer, so only the mean of many is a prediction. A state's shares are of its weight inside VASP's PAW spheres, and another division would give other shares.", "zero_of_the_shifts": "The blank only adds HfO₂ to HfO₂, which should shift nothing, yet its vacuum step lies 0.26 ± 0.05 V from that of the stack with no layer, for an unknown cause. So the zero of these shifts is unsure by about that much, and those from the blank were mostly more negative than the measured ones.", "threshold_shift_of_all_cells_V": {"mean": 0.061, "standard_error": 0.088, "cells": 125, "mean_from_the_stack_with_no_layer": 0.329}, "r2SCAN": {"vacuum_step_hafnia_less_silica_eV": -2.107, "slab_gap_eV": 3.934, "highest_filled_state_shares": {"O": 0.89, "Si": 0.0, "Hf": 0.01, "Al": 0.0, "Eu": 0.1}, "lowest_empty_state_shares": {"O": 0.15, "Si": 0.0, "Hf": 0.85, "Al": 0.0, "Eu": 0.0}, "threshold_shift_V": 0.646, "largest_force_left_eV_per_angstrom": 0.076, "dopants": {"Al": {"effective_coordination_number": 4.24, "oxygen_bond_angstrom": 1.793, "share_of_its_oxygens_on_Si": 0.36, "share_of_its_oxygens_on_Hf": 0.55}, "Eu": {"effective_coordination_number": 5.55, "oxygen_bond_angstrom": 2.34, "share_of_its_oxygens_on_Si": 0.27, "share_of_its_oxygens_on_Hf": 0.55}}, "Si_O_Si_bridges": 43, "oxygens_on_one_Si": 10, "O_O_bonds": 0}, "structure_from_the_learned_potentials": {"cell_angstrom": [10.5, 10.5, 29.0], "elements": "O Si O O O O O O O O O O O Si Si Si O O Si Si O O O O Si Si O Si Si O Si O Si O O O O Si O Si Si O O O Si O O O O O Si O O O O O O O Si O Si O Si O O Si Si Si Si O O O Hf O O Hf Hf O O O O O O O O O O O O Hf O O O Hf O Hf O O O O O O Hf O Hf O O Hf Hf Hf O O Hf O O O Hf Hf O O O O Hf O Hf Hf O Hf O Hf O Hf O O Hf Hf O O O Hf O O O Hf O O O Al O Al O Al Eu O Al O O Al O Eu O O Al O", "tags": "01100111000100001100110111110001100100111000001010010110000111100011001111121122222111212221111211212221112211212222112211212122112221122211121211111111111111111111", "positions_angstrom": [[9.02, 7.674, 6.278], [9.636, 8.368, 12.122], [3.984, 8.363, 10.078], [6.569, 7.898, 8.888], [5.704, 0.952, 7.93], [2.821, 8.558, 12.48], [6.318, 6.698, 13.211], [2.563, 1.801, 9.867], [7.184, 9.766, 6.34], [5.627, 4.313, 5.712], [6.888, 3.154, 7.597], [1.365, 3.61, 11.481], [9.786, 10.264, 6.238], [10.114, 6.482, 6.616], [3.222, 9.884, 6.558], [6.782, 3.162, 5.969], [0.45, 7.416, 12.128], [2.39, 6.356, 13.708], [4.653, 4.762, 6.978], [9.652, 3.538, 6.253], [4.715, 5.286, 14.721], [2.572, 6.322, 11.077], [3.261, 10.345, 8.11], [5.783, 2.806, 9.988], [6.045, 5.208, 13.635], [3.48, 6.853, 9.846], [2.013, 9.878, 10.403], [2.014, 7.147, 12.354], [9.175, 4.836, 8.875], [6.327, 1.685, 5.478], [5.993, 0.391, 6.406], [6.971, 10.018, 10.469], [3.347, 9.354, 11.178], [0.166, 2.249, 6.111], [3.303, 5.57, 6.554], [9.658, 4.749, 12.813], [5.41, 5.811, 7.944], [2.508, 6.942, 6.97], [4.532, 10.37, 11.55], [5.484, 2.816, 11.592], [7.754, 8.837, 9.645], [2.224, 7.022, 8.563], [3.272, 8.268, 6.478], [9.987, 6.098, 8.208], [8.67, 9.215, 6.769], [1.891, 0.118, 5.937], [8.662, 8.088, 10.811], [4.352, 3.371, 7.814], [6.585, 9.545, 13.102], [10.084, 5.055, 5.806], [0.534, 0.724, 6.641], [9.673, 4.192, 10.262], [1.067, 7.062, 6.259], [1.883, 1.226, 12.405], [6.052, 4.112, 12.458], [8.748, 9.251, 8.39], [8.274, 3.358, 5.397], [9.363, 3.619, 7.836], [5.638, 2.512, 8.403], [3.9, 2.868, 11.852], [6.147, 10.434, 11.835], [5.42, 1.169, 17.819], [10.247, 3.745, 11.721], [4.597, 10.316, 5.838], [0.81, 0.624, 8.27], [6.348, 6.304, 9.144], [2.413, 2.364, 11.408], [3.211, 6.032, 15.045], [2.168, 0.381, 9.16], [7.698, 5.417, 9.139], [8.864, 7.891, 13.532], [4.996, 6.121, 10.167], [0.117, 7.777, 18.164], [7.525, 7.877, 15.654], [7.101, 8.899, 19.908], [1.931, 0.786, 23.17], [1.851, 10.233, 19.535], [0.188, 6.21, 19.798], [3.68, 7.185, 23.602], [3.68, 9.992, 23.543], [7.179, 9.994, 23.55], [7.182, 1.935, 23.601], [3.681, 4.743, 23.548], [0.673, 1.142, 17.251], [7.041, 0.913, 19.658], [3.824, 3.688, 19.806], [8.921, 4.789, 21.594], [1.942, 8.896, 17.994], [8.93, 7.511, 21.787], [8.93, 0.789, 23.173], [5.429, 10.037, 21.589], [5.35, 8.799, 17.953], [3.706, 6.166, 19.235], [5.339, 10.258, 19.412], [0.093, 8.934, 19.892], [1.931, 6.037, 23.175], [7.122, 6.244, 19.671], [5.412, 3.732, 17.45], [8.92, 10.038, 21.589], [10.304, 8.359, 16.194], [7.178, 4.745, 23.556], [5.43, 4.789, 21.594], [5.432, 0.788, 23.174], [0.32, 0.671, 14.64], [5.498, 5.012, 19.37], [3.667, 8.942, 19.94], [3.68, 1.933, 23.6], [0.181, 3.374, 22.075], [0.636, 4.767, 16.5], [1.888, 5.003, 19.488], [1.928, 4.785, 21.592], [0.144, 3.638, 20.02], [3.682, 8.623, 22.072], [1.931, 2.258, 21.783], [5.431, 7.51, 21.789], [1.928, 10.034, 21.587], [3.593, 7.724, 17.949], [9.017, 5.117, 19.447], [0.178, 9.993, 23.54], [0.182, 7.185, 23.6], [0.315, 0.991, 19.806], [9.759, 5.664, 15.399], [0.181, 8.622, 22.071], [1.774, 3.474, 18.106], [7.181, 3.378, 22.078], [8.882, 10.474, 19.613], [7.182, 7.187, 23.603], [3.681, 3.374, 22.074], [8.986, 1.542, 18.331], [7.118, 2.229, 17.95], [0.182, 1.934, 23.6], [8.929, 6.039, 23.178], [5.433, 2.261, 21.789], [7.182, 3.684, 19.551], [7.195, 7.722, 18.174], [5.432, 6.038, 23.178], [8.931, 2.262, 21.786], [0.18, 4.743, 23.546], [5.84, 6.199, 17.491], [3.706, 2.411, 17.851], [9.684, 4.005, 17.821], [1.931, 7.508, 21.785], [8.734, 9.289, 17.988], [7.18, 8.628, 22.075], [9.984, 9.911, 12.237], [9.78, 2.295, 12.449], [6.311, 1.535, 12.17], [0.12, 2.407, 18.577], [6.976, 4.666, 14.919], [9.227, 7.335, 15.277], [3.035, 1.863, 16.136], [5.781, 4.991, 16.229], [9.402, 0.184, 16.294], [7.911, 1.939, 16.077], [1.36, 1.684, 15.697], [2.524, 4.836, 15.816], [1.512, 6.279, 17.762], [7.089, 8.101, 13.904], [0.418, 3.157, 15.367], [8.97, 3.538, 14.414], [8.924, 6.619, 17.953], [3.588, 7.271, 15.998], [0.252, 0.827, 12.865], [3.414, 0.942, 19.226]]}, "structure_after_r2SCAN": {"cell_angstrom": [10.5, 10.5, 29.0], "elements": "O Si O O O O O O O O O O O Si Si Si O O Si Si O O O O Si Si O Si Si O Si O Si O O O O Si O Si Si O O O Si O O O O O Si O O O O O O O Si O Si O Si O O Si Si Si Si O O O Hf O O Hf Hf O O O O O O O O O O O O Hf O O O Hf O Hf O O O O O O Hf O Hf O O Hf Hf Hf O O Hf O O O Hf Hf O O O O Hf O Hf Hf O Hf O Hf O Hf O O Hf Hf O O O Hf O O O Hf O O O Al O Al O Al Eu O Al O O Al O Eu O O Al O", "tags": "01100111000100001100110111110001100100111000001010010110000111100011001111121122222111212221111211212221112211212222112211212122112221122211121211111111111111111111", "positions_angstrom": [[9.02, 7.674, 6.278], [9.557, 8.326, 11.993], [3.972, 8.346, 10.077], [6.569, 7.898, 8.888], [5.704, 0.952, 7.93], [2.752, 8.481, 12.442], [6.22, 6.745, 12.997], [2.6, 1.791, 9.861], [7.184, 9.766, 6.34], [5.627, 4.313, 5.712], [6.888, 3.154, 7.597], [1.385, 3.598, 11.455], [9.786, 10.264, 6.238], [10.114, 6.482, 6.616], [3.222, 9.884, 6.558], [6.782, 3.162, 5.969], [0.367, 7.392, 11.933], [2.106, 6.244, 13.587], [4.653, 4.762, 6.978], [9.652, 3.538, 6.253], [4.567, 5.274, 14.421], [2.56, 6.27, 11.02], [3.261, 10.345, 8.11], [5.771, 2.791, 9.973], [5.953, 5.261, 13.437], [3.483, 6.834, 9.818], [1.997, 9.869, 10.395], [1.906, 7.098, 12.239], [9.175, 4.836, 8.875], [6.327, 1.685, 5.478], [5.993, 0.391, 6.406], [6.946, 10.039, 10.437], [3.319, 9.322, 11.178], [0.166, 2.249, 6.111], [3.303, 5.57, 6.554], [9.646, 4.707, 12.719], [5.41, 5.811, 7.944], [2.508, 6.942, 6.97], [4.499, 10.343, 11.566], [5.47, 2.808, 11.555], [7.718, 8.852, 9.609], [2.224, 7.022, 8.563], [3.272, 8.268, 6.478], [9.987, 6.098, 8.208], [8.67, 9.215, 6.769], [1.891, 0.118, 5.937], [8.55, 8.012, 10.745], [4.352, 3.371, 7.814], [6.587, 9.594, 13.074], [10.084, 5.055, 5.806], [0.534, 0.724, 6.641], [9.71, 4.172, 10.214], [1.067, 7.062, 6.259], [1.856, 1.201, 12.359], [6.089, 4.124, 12.321], [8.748, 9.251, 8.39], [8.274, 3.358, 5.397], [9.363, 3.619, 7.836], [5.638, 2.512, 8.403], [3.899, 2.856, 11.872], [6.119, 10.447, 11.797], [5.232, 1.145, 17.504], [10.264, 3.706, 11.651], [4.597, 10.316, 5.838], [0.81, 0.624, 8.27], [6.348, 6.304, 9.144], [2.424, 2.351, 11.396], [3.051, 5.934, 14.832], [2.168, 0.381, 9.16], [7.698, 5.417, 9.139], [8.784, 7.854, 13.4], [4.995, 6.109, 10.164], [-0.029, 7.674, 17.868], [7.4, 7.789, 15.486], [6.901, 8.864, 19.562], [1.726, 0.759, 22.786], [1.621, 10.23, 19.125], [0.0, 6.148, 19.467], [3.475, 7.158, 23.218], [3.475, 9.965, 23.159], [6.974, 9.967, 23.166], [6.977, 1.908, 23.217], [3.475, 4.716, 23.164], [0.583, 0.95, 17.059], [6.866, 0.869, 19.291], [3.613, 3.648, 19.45], [8.715, 4.762, 21.21], [1.767, 8.787, 17.688], [8.724, 7.484, 21.403], [8.724, 0.762, 22.789], [5.224, 10.01, 21.205], [5.181, 8.779, 17.613], [3.513, 6.124, 18.943], [5.146, 10.225, 19.055], [-0.096, 8.901, 19.53], [1.726, 6.01, 22.791], [6.929, 6.195, 19.334], [5.242, 3.699, 17.16], [8.714, 10.011, 21.205], [10.169, 8.27, 15.946], [6.973, 4.718, 23.172], [5.224, 4.762, 21.21], [5.226, 0.76, 22.79], [0.247, 0.478, 14.422], [5.31, 4.992, 19.05], [3.482, 8.912, 19.572], [3.475, 1.906, 23.216], [-0.024, 3.346, 21.691], [0.542, 4.61, 16.204], [1.708, 4.94, 19.143], [1.723, 4.758, 21.208], [-0.066, 3.597, 19.661], [3.477, 8.596, 21.688], [1.726, 2.231, 21.399], [5.225, 7.483, 21.405], [1.723, 10.006, 21.203], [3.452, 7.686, 17.677], [8.827, 5.064, 19.087], [-0.027, 9.966, 23.156], [-0.024, 7.158, 23.216], [0.085, 0.956, 19.533], [9.651, 5.558, 15.203], [-0.024, 8.595, 21.687], [1.561, 3.368, 17.801], [6.975, 3.351, 21.694], [8.692, 10.426, 19.258], [6.977, 7.16, 23.219], [3.476, 3.347, 21.69], [8.814, 1.474, 17.957], [6.935, 2.185, 17.64], [-0.023, 1.907, 23.216], [8.724, 6.012, 22.794], [5.228, 2.234, 21.405], [7.0, 3.642, 19.224], [7.016, 7.682, 17.841], [5.226, 6.011, 22.794], [8.725, 2.235, 21.402], [-0.026, 4.716, 23.162], [5.588, 6.189, 17.216], [3.547, 2.371, 17.543], [9.488, 3.932, 17.475], [1.725, 7.48, 21.401], [8.527, 9.22, 17.672], [6.975, 8.6, 21.691], [9.891, 9.875, 12.039], [9.757, 2.234, 12.282], [6.297, 1.54, 12.148], [-0.067, 2.333, 18.265], [6.84, 4.752, 14.756], [9.102, 7.206, 15.097], [2.904, 1.746, 15.863], [5.565, 4.975, 15.974], [9.175, 0.075, 15.958], [7.661, 1.88, 15.764], [1.245, 1.498, 15.475], [2.488, 4.679, 15.628], [1.326, 6.155, 17.444], [7.012, 8.088, 13.755], [0.272, 2.962, 15.16], [8.755, 3.444, 14.228], [8.735, 6.571, 17.645], [3.411, 7.196, 15.745], [0.202, 0.757, 12.677], [3.225, 0.896, 18.895]]}, "run_times": ["melt and quench of 2 cells with the learned potential PET-MAD, 64 runs (164 atoms): 3,118 to 6,490 s each on 4 vCPUs (AMD EPYC).", "r²SCAN relaxation in VASP, 128 runs (164 atoms): 824 to 10,440 s each on 16 vCPUs (AMD EPYC, Intel Xeon).", "HSE06 single point in VASP, 4 runs (164 atoms): 1,146 to 2,116 s each on 16 vCPUs (AMD EPYC)."]}